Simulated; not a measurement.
{"formula": "Ba2Mg6ZnIn", "space_group": "R-3m", "property": "Bader charges", "method": {"name": "r²SCAN, with Bader's analysis of the density", "program": "our DFT code", "known_error": "In our tests on over 100 crystals, our DFT code's and VASP's mean charges of an element differed by 0.01 e in the median, and by about 0.3 e at most, in perchlorates, where our DFT code's match a calculation with all the electrons."}, "notes": ["A Bader charge is not an oxidation state: in a salt it's usually smaller, and in an alloy it also counts how the atoms share the space.", "Our own script averages the atoms' charges, and gives any maximum of the density on a bond between two like atoms of a non-metal or metalloid to those atoms.", "Electrons between the atoms, as in an electride, count as an atom's unless the density has a maximum there."], "values": {"mean_charges_e": {"Ba": 1.12, "Mg": 0.94, "Zn": -3.95, "In": -3.92}, "mean_basin_volumes_Å3": {"Ba": 35.4, "Mg": 15.3, "Zn": 63.0, "In": 74.3}}, "structure": {"cell": {"a": 7.269, "c": 19.661}, "sites": [["Ba", "6c", 0, 0, 0.2074], ["Mg", "18h", 0.1394, 0.8606, 0.6192], ["Zn", "3a", 0, 0, 0], ["In", "3b", 0, 0, 0.5]], "relaxed_in": "r²SCAN", "starting_structure": "a calculated one from the Alexandria database"}, "ground_state": {"method": "r²SCAN", "program": "our DFT code", "energy_above_hull_meV_per_atom": 75, "magnetic_order": "none"}, "run_times": {"this_property": ["Our DFT code, r²SCAN single point with Bader charges (10 atoms, 7×7×7 k-mesh): 42 s on 4 vCPUs (Intel Xeon)."]}}